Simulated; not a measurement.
{"step": "CH4* → CH3* + H*", "covered_by": "CH3*, 6 in the cell, or 5.2 a nm²", "face": "NiSi₂(111)", "about": "Part of a network of reactions for the thermal atomic layer deposition of NiSi2 on itself. The slab was cut from the crystal at rev-vdW-DF2's lattice (a = 5.437 Å), and is 10.9 Å thick, with its lowest 50% of atoms held and Si outermost. In rev-vdW-DF2 it had the lowest surface energy of 18 endings of 9 low-index faces that aren't polar, each in its smallest cell, at chemical potentials midway between those of the film's equilibria with its two neighbouring solids. In rev-vdW-DF2's tests of this slab with Cl, CO and an adatom, a finer k-mesh than the energies' moved an energy of adsorption by up to 0.02 eV (2.5%), a wider cell (where the site was the same) by 0.009 eV (1.1%), and more held layers by 0.01 eV (1.2%), where the percentages are of those energies' mean size.", "method": "Plane-wave PAW DFT in our DFT code. rev-vdW-DF2 made the structures and vibrations, from starts that learned potentials proposed, and r²SCAN+rVV10, optB88-vdW and RPBE are single points on those structures. optB88-vdW is close kin to rev-vdW-DF2, so their agreement shows little. RPBE has no dispersion, so it binds large fragments too weakly, to the slab and to each other. A star marks what is adsorbed. Energies are electronic, with no zero-point energy unless they say so. PET-MAD ran with D3 dispersion. The slab is Ni36Si72, with its lowest 54 atoms held, in a cell of 1.15 nm² by 27.5 Å, with a dipole correction. Its k-mesh is 2×2 shifted for structures and 3×3 shifted for energies, which are extrapolated from a Gaussian smearing of 0.2 eV. Each energy had a search for lower electronic states. rev-vdW-DF2's also tested for a magnet, and the other methods have spin only where it found one. In a bond or a structure the slab's atoms are marked (s) and the layer's (l), and z is from the slab's highest atom under the layer alone. Atoms count as bonded within 1.22 times the sum of their covalent radii plus 0.1 Å, and hollows of different stacking aren't told apart. Wavenumbers are with the slab held still, so by the reduced mass the stretch of a bond to one of its atoms is too low, by up to about half where that atom is much the lighter. The layer is held still too, so the stretch of a heavy atom's bond to one of its light atoms can be several times too low. The layer's copies are spectators, and whatever the equation names is added to them. Every structure has that same count, which stay whole on the slab but are arranged anew, and its energy is taken against the layer alone, as its own search arranged it, which needn't be the lowest way. What is added can squeeze the spectators into the rest of a small cell, which can cost more than on a wide face at this coverage. Only a metal atom that is added, bare or in a complex, may bond to spectators, and not if one of its ligands is their like. Any other bond to one counts as another species, and so as another step. Whether such a layer would form, or last at a process's temperature, isn't tested here. Each reactant and product is at its lowest found, in a cell of its own with the whole layer.", "the_layer_alone_in_rev-vdW-DF2": {"copies_by_their_bonds": {"C to 1 Si": 6}}, "search": "The learned potential PET-MAD began 18 scans and 40 guesses with the bonds half made, tried tops in 96 further arrangements of the spectators, and refined the lowest. DFT tried 3 of its lowest paths, and a lower one may exist. Moves between sites, of the spectators too, are taken to be faster than the step.", "known_errors": ["Against 15 barriers of small molecules on Ru, Rh, Ir and NiAl, derived from measurements (three are those of functionals that match molecular beams, one of them RPBE), the mean absolute error was 0.41 eV (46% of the mean size) in rev-vdW-DF2, 0.50 (55%) in r²SCAN+rVV10, 0.35 (39%) in optB88-vdW and 0.16 (18%) in RPBE. On average rev-vdW-DF2 put the 7 from the gas 0.56 eV (77%) too low, the 5 splittings on the surface 0.29 eV (31%) too low and the 3 recombinations 0.28 eV (22%) too high. In rev-vdW-DF2, 29 differences between them of over 0.2 eV (0.87 on average) were 58% off, and 86% had the right sign. So rev-vdW-DF2 missed our pass mark (0.2 eV and 25%, with differences under 50% off and 85% right in sign). RPBE met it. Trends between faces are barely tested. No measured case had a halogen, a precursor or a large ligand, or was on Mo or a silicide.", "That check is of clean faces. Among spectators only two values were checked, water's binding among O on Ru and CO's barrier to burning among O on Rh (with 0.44 of a layer, against the measured 0.5), and the mean absolute error was 0.18 eV (20% of the mean size) in rev-vdW-DF2, 0.33 (37%) in r²SCAN+rVV10, 0.18 (21%) in optB88-vdW and 0.27 (30%) in RPBE. These are too few for a pass.", "A lower arrangement may exist. A fragment that is no step's reactant has seldom had such a start.", "Of 161 random states and tops on covered faces, a search twice as long from another seed found one lower by over 0.1 eV for 29 (18%), by 1.12 eV at most, and only a higher one for 25. It found one for 1 of the 2 that had none.", "In 14 random cases with no spin in the narrower cells, VASP's r²SCAN+rVV10 gave the saddles' heights over their two ends within 0.008 eV of this program's on average (1.0% of their mean size), and 0.04 eV at worst."], "outcome": "The top is a saddle that was converged on DFT's forces, with a negative curvature along its mode. DFT relaxations from its two sides gave the structures before and after it. Those could stop at 0.05 eV/Å, so either may be a shelf and no true minimum.", "top_above_the_reactants_eV": {"covered": {"rev-vdW-DF2": 1.73, "r²SCAN+rVV10": 1.65, "optB88-vdW": 1.83, "RPBE": 2.14, "range": "0.49 eV, 27% of their mean size (0.18 eV without RPBE)"}, "clean": {"rev-vdW-DF2": 1.62, "r²SCAN+rVV10": 1.58, "optB88-vdW": 1.72, "RPBE": 1.86}}, "top_above_the_free_molecule_eV": {"covered": {"rev-vdW-DF2": 1.57, "r²SCAN+rVV10": 1.5, "optB88-vdW": 1.62, "RPBE": 2.18, "range": "0.68 eV, 40% of their mean size (0.12 eV without RPBE)", "signs": "agree"}, "clean": {"rev-vdW-DF2": 1.5, "r²SCAN+rVV10": 1.46, "optB88-vdW": 1.56, "RPBE": 1.91}}, "top_above_the_products_eV": {"covered": {"rev-vdW-DF2": 1.8, "r²SCAN+rVV10": 1.94, "optB88-vdW": 1.9, "RPBE": 1.79, "range": "0.15 eV, 8% of their mean size (0.14 eV without RPBE)"}, "clean": {"rev-vdW-DF2": 2.03, "r²SCAN+rVV10": 2.24, "optB88-vdW": 2.13, "RPBE": 2.05}}, "reaction_energy_eV": {"covered": {"rev-vdW-DF2": -0.07, "r²SCAN+rVV10": -0.29, "optB88-vdW": -0.07, "RPBE": 0.35, "range": "0.64 eV, 328% of their mean size (0.22 eV without RPBE)", "signs": "differ, but only by RPBE's"}, "clean": {"rev-vdW-DF2": -0.41, "r²SCAN+rVV10": -0.65, "optB88-vdW": -0.42, "RPBE": -0.19}}, "rise_of_the_top_from_the_clean_face_eV": {"rev-vdW-DF2": 0.07, "r²SCAN+rVV10": 0.04, "optB88-vdW": 0.06, "RPBE": 0.27, "range": "0.23 eV, 209% of their mean size (0.03 eV without RPBE)", "signs": "agree"}, "rates": {"about": "By transition-state theory, at kT/h over the highest in free energy of the top and the two sides, with no tunnelling, diffusion or count of equivalent paths. Where two fragments meet, a constant is per site, and is to be multiplied by both coverages. The adsorbate's atoms vibrate harmonically on a rigid slab, with imaginary modes and those under 50 cm⁻¹ raised to that, which understates the entropy of what is loosely bound. They leave out the layer's own vibrations and the entropy of its arrangements.", "°C": [200, 300, 400], "forward": {"rev-vdW-DF2_zero_point_change_to_the_top_eV": -0.11, "rev-vdW-DF2_prefactor_over_the_top_at_300_°C_per_s": "1.4e+10", "log10_rate_constant_per_s": {"rev-vdW-DF2": [-7.0, -4.1, -2.0], "r²SCAN+rVV10": [-6.2, -3.4, -1.4], "optB88-vdW": [-8.1, -4.9, -2.7], "RPBE": [-11.3, -7.6, -5.0], "range": [5.1, 4.2, 3.6], "range_without_RPBE": [1.9, 1.5, 1.3]}}, "backward": {"rev-vdW-DF2_zero_point_change_to_the_top_eV": -0.05, "rev-vdW-DF2_prefactor_over_the_top_at_300_°C_per_s": "1.0e+13", "log10_rate_constant_per_s": {"rev-vdW-DF2": [-5.6, -2.3, 0.0], "r²SCAN+rVV10": [-7.1, -3.6, -1.1], "optB88-vdW": [-6.7, -3.2, -0.8], "RPBE": [-5.5, -2.2, 0.1], "range": [1.6, 1.4, 1.2], "range_without_RPBE": [1.5, 1.3, 1.1]}}, "from_the_gas": {"about": "Of an ideal gas that is trapped at every collision, and then either leaves or takes this step, on 15 sites a nm². It assumes a free way to where the path begins, which may be a ready hole in the layer, so the real chance may be orders of magnitude lower.", "collisions_per_site_and_s_at_10_Pa": [20000.0, 18000.0, 17000.0], "log10_chance_per_collision_if_the_way_in_is_free": {"rev-vdW-DF2": [-18.1, -15.3, -13.2], "r²SCAN+rVV10": [-17.4, -14.6, -12.7], "optB88-vdW": [-18.6, -15.7, -13.6], "RPBE": [-24.6, -20.6, -17.8], "range": [7.2, 6.0, 5.1], "range_without_RPBE": [1.2, 1.1, 0.9]}}}, "in_rev-vdW-DF2": {"apart": {"CH4*": "it lies clear of the slab", "CH3*": "C to 1 Si", "H*": "H to 1 Si"}, "along_the_path": {"before": {"eV_against_the_top_on_the_structures_mesh": -1.66, "parting_C1–H5_Å": 1.1, "bonded": "it lies clear of the slab"}, "top": {"eV_against_the_top_on_the_structures_mesh": 0.0, "parting_C1–H5_Å": 1.44, "bonded": "C to 1 Si; H to 1 Si"}, "after": {"eV_against_the_top_on_the_structures_mesh": -1.42, "parting_C1–H5_Å": 2.46, "bonded": "C to 1 Si; H to 1 Ni and 1 Si"}}, "at_the_top": {"bonds_to_the_slab_Å": {"C1–Si(s)": [2.21], "H5–Si(s)": [1.71]}, "own_bonds_Å": {"C1–H2": 1.1, "C1–H3": 1.1, "C1–H4": 1.1}, "bader_charge_e": -0.32, "bader_charges_e": {"C1": -0.38, "H2": 0.05, "H3": 0.05, "H4": 0.05, "H5": -0.09}, "work_function_eV": {"the_layer_alone": 4.17, "with_it": 3.9}, "wavenumbers_cm-1": "1319i 130 145 176 346 514 771 975 1116 1354 1381 1558 2933 3013 3072", "to_the_nearest_spectators_Å": ["H2–H(l) 2.41", "H3–H(l) 2.45", "H4–H(l) 2.53"], "structure_Å": "C1 0.00 0.00 2.07; H2 0.28 -0.90 2.64; H3 0.70 0.80 2.35; H4 -1.04 0.27 2.27; H5 0.09 -0.88 0.93; Si(s) 0.10 0.49 -0.08; H(l) 1.09 -3.15 2.31; H(l) 3.02 0.01 2.29; H(l) -2.17 -1.99 2.33"}}, "run_times": ["a search for a fragment's layers with the learned potential PET-MAD (180 atoms): 7,710 s on 16 vCPUs (AMD EPYC).", "anneals by molecular dynamics, and relaxations with a learned potential, and not DFT (132 atoms): 97 s on one shared H100.", "relaxations with a learned potential, and not DFT (132 atoms): 1 s on one shared H100.", "rev-vdW-DF2 relaxation of a slab in our DFT code, 3 runs (132 atoms): 87 to 113 s each on 16 vCPUs (AMD EPYC).", "rev-vdW-DF2 single point on a slab in our DFT code, with a search for lower electronic states, 3 runs (132 to 137 atoms): 97 to 823 s each on 16 vCPUs (AMD EPYC, Intel Xeon).", "a search for a fragment's poses with the learned potential PET-MAD (113 atoms): 206 s on 16 vCPUs (AMD EPYC).", "a search for a step's saddles with the learned potential PET-MAD, 2 runs (113 to 137 atoms): 2,948 to 3,688 s each on 16 vCPUs (AMD EPYC, Intel Xeon).", "a search for a fragment's poses among spectators with the learned potential PET-MAD (137 atoms): 503 s on 16 vCPUs (Intel Xeon).", "rev-vdW-DF2 search for a saddle and its ends in our DFT code, with the learned potential PET-MAD choosing the steps (137 atoms): 2,017 s on 16 vCPUs (Intel Xeon).", "r²SCAN+rVV10 single point on a slab in our DFT code, with a search for lower electronic states, 2 runs (132 to 137 atoms): 200 to 280 s each on 16 vCPUs (AMD EPYC, Intel Xeon).", "optB88-vdW single point on a slab in our DFT code, with a search for lower electronic states, 2 runs (132 to 137 atoms): 52 to 85 s each on 16 vCPUs (AMD EPYC).", "RPBE single point on a slab in our DFT code, with a search for lower electronic states, 2 runs (132 to 137 atoms): 65 to 66 s each on 16 vCPUs (AMD EPYC, Intel Xeon).", "rev-vdW-DF2 force constants of an adsorbate by finite differences in our DFT code (137 atoms): 597 s on 16 vCPUs (AMD EPYC)."]}